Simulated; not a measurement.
{"formula": "Na2La2PaSe6", "space_group": "C2/m", "property": "Bader charges", "method": {"name": "r²SCAN+rVV10, with Bader's analysis of the density", "program": "our DFT code", "known_error": "In our tests on over 100 crystals, our DFT code's and VASP's mean charges of an element differed by 0.01 e in the median, and by about 0.3 e at most, in perchlorates, where our DFT code's match a calculation with all the electrons."}, "notes": ["A Bader charge is not an oxidation state: in a salt it's usually smaller, and in an alloy it also counts how the atoms share the space.", "Our own script averages the atoms' charges, and gives any maximum of the density on a bond between two like atoms of a non-metal or metalloid to those atoms.", "The values leave out spin–orbit coupling.", "The remaining notes are on the crystal's structure and ground state.", "Few compounds of Pa have been made, so a missing competing phase is likelier than usual.", "A partly filled 5f shell has several states in r²SCAN, and a calculation can end in one that is up to 0.1 eV per atom above the lowest, with another gap and another ranking of the magnetic orders.", "r²SCAN puts the filled 5f levels of protactinium too high and the empty ones too low, so the real gap may be much wider than r²SCAN's.", "With spin–orbit coupling a gap in r²SCAN+rVV10 is usually too narrow, so it needn't be nearer the real one than the gap without.", "r²SCAN+rVV10 can choose the wrong magnetic order, or give one to a crystal that really has none."], "caution": "The crystal's structure or ground state is in some doubt; see the notes after the results.", "structure": {"cell": {"a": 7.527, "b": 12.883, "c": 7.193, "beta": 110.24}, "sites": [["Na", "4g", 0, 0.1695, 0], ["La", "4h", 0, 0.3352, 0.5], ["Pa", "2c", 0, 0, 0.5], ["Se", "4i", 0.236, 0, 0.2632], ["Se", "8j", 0.2372, 0.1618, 0.7365]], "relaxed_in": "r²SCAN+rVV10", "starting_structure": "a calculated one from the Alexandria database"}, "values": {"mean_charges_e": {"Na": 0.86, "La": 1.84, "Pa": 2.11, "Se": -1.25}, "mean_basin_volumes_Å3": {"Na": 9.8, "La": 22.1, "Pa": 21.5, "Se": 40.0}}, "ground_state": {"method": "r²SCAN+rVV10", "program": "our DFT code", "energy_above_hull_meV_per_atom": 63, "magnetic_order": "ferromagnetic", "kind_of_order_is_decided_in_this_method": false}, "notes_on_the_results": {"notes": ["The remaining notes are on the crystal's structure and ground state.", "The ground state's moments on protactinium are the spins alone, without the orbital moments that spin–orbit coupling brings. The real moments on protactinium, and their order, may be quite different, or they may vanish.", "The magnetic order is undecided, since the lowest states are too close to rank with confidence. The spins lie 7.2 Å or more apart and hardly couple, so they would be paramagnetic at all but the lowest temperatures."]}, "run_times": {"this_property": ["Our DFT code, r²SCAN+rVV10 single point with Bader charges (11 atoms, 150 k-points, spin-polarised): 24 s on 16 vCPUs (AMD EPYC)."]}}